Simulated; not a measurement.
{"material": "amorphous SiO₂/largely crystalline HfO₂ with an oxide layer of 75% Ge and 25% Mg", "family": "dipole layers between amorphous silica and largely crystalline hafnia", "design": {"dopant": "Mg", "codopant": "Ge", "share": 75}, "added_cations_1e14_per_cm2": {"Ge": 5.44, "Mg": 1.81}, "method": "Learned potentials made this structure. NEP89 quenched the two films, and PET-MAD relaxed them, and then, with every mass set to 25 u, melted the middle of the stack at 5000 K, held it at 3200 K for 4.5 ps, cooled it to 1400 K in 9 ps and then to 100 K, and relaxed it. r²SCAN at 500 eV (PAW, Γ point, dipole correction) then relaxed it for up to 12 steps, towards 0.12 eV/Å. Atoms tagged 0 stayed where the potentials put them, and those tagged 2 moved as one body. The undoped stacks' and crystalline oxides' values were calculated beforehand in the DFT code, with the same PAW files. A threshold shift is the vacuum step of a blank, which is the same stack with a layer of HfO₂, less this stack's.", "check_against_measurements": "This method missed its check: for six elements, differences between mean shifts were 0.32 V off, where 0.25 was allowed and predicting no change gives 0.44. That supports a large change's direction, and not its size. The other quantities are unchecked. No measured shift was compared for Ge.", "limits": "There is no silicon channel, gate metal or fixed charge, and the layer was put at the interface by hand. The potentials have no explicit long-range electrostatics. PET-MAD's energies favour large dipoles more than r²SCAN's do, so it probably exaggerates differences between layers. The slab's free faces can set its gap. The melt's height is fixed by an assumed volume for each oxide, which the added thickness mostly repeats.", "note": "This is one small glass. Its step scatters from glass to glass by 0.6 to 1.2 V, depending on the layer, so only the mean of many is a prediction. A state's shares are as the DFT code divides it among the atoms, and another division would give other shares.", "zero_of_the_shifts": "The blank only adds HfO₂ to HfO₂, which should shift nothing, yet its vacuum step lies 0.26 ± 0.05 V from that of the stack with no layer, for an unknown cause. So the zero of these shifts is unsure by about that much, and those from the blank were mostly more negative than the measured ones. This layer's mean shift is negative from the blank and positive from the stack with no layer, so the calculation doesn't show which way it moves a threshold.", "threshold_shift_of_all_cells_V": {"mean": -0.193, "standard_error": 0.07, "cells": 127, "mean_from_the_stack_with_no_layer": 0.063}, "r2SCAN": {"vacuum_step_hafnia_less_silica_eV": -1.647, "slab_gap_eV": 4.041, "highest_filled_state_shares": {"Si": 0.0, "O": 0.95, "Hf": 0.05, "Ge": 0.0, "Mg": 0.0}, "lowest_empty_state_shares": {"Si": 0.02, "O": 0.56, "Hf": 0.19, "Ge": 0.21, "Mg": 0.02}, "threshold_shift_V": 0.274, "largest_force_left_eV_per_angstrom": 0.101, "dopants": {"Ge": {"effective_coordination_number": 4.1, "oxygen_bond_angstrom": 1.77, "share_of_its_oxygens_on_Si": 0.35, "share_of_its_oxygens_on_Hf": 0.65}, "Mg": {"effective_coordination_number": 4.5, "oxygen_bond_angstrom": 1.986, "share_of_its_oxygens_on_Si": 0.0, "share_of_its_oxygens_on_Hf": 1.0}}, "Si_O_Si_bridges": 44, "oxygens_on_one_Si": 8, "O_O_bonds": 0}, "structure_from_the_learned_potentials": {"cell_angstrom": [10.5, 10.5, 29.0], "elements": "Si Si Si O Si O Si O O O O Si Si Si Si O O Si O Si Si O O Si O Si O O Si O O Si O Si O Si Si O Si Si Si O O O O O O O O Si O O O O Si O O O O O O O O O O O O O O O O O O Hf Hf O O O O O O O O O Hf O O O O O O O O Hf O O O Hf O Hf O O Hf O Hf Hf Hf O O O Hf O O Hf Hf O O Hf O O Hf Hf O O O Hf Hf O O Hf Hf O Hf O O O O Hf Hf O O Hf O O Ge O O Ge Ge O O Ge O Ge O O O O Ge O Mg Mg O O O O", "tags": "1011110001110111010111011010011010000100011100000101010010010000010101112111121121112221222121112212112211222222221122221121211112112121121212211111111111111111111111", "positions_angstrom": [[4.464, 6.498, 10.658], [4.583, 10.281, 6.307], [7.177, 4.969, 13.723], [10.153, 7.171, 12.812], [0.682, 8.288, 12.28], [8.088, 3.912, 10.299], [7.96, 3.932, 8.693], [3.571, 0.845, 5.549], [2.392, 4.998, 7.811], [5.623, 2.952, 11.617], [5.731, 7.044, 9.797], [9.099, 6.289, 12.013], [2.43, 1.911, 6.066], [5.756, 1.448, 12.153], [4.551, 3.365, 10.485], [2.909, 0.658, 9.974], [4.439, 0.126, 7.91], [2.929, 1.368, 11.428], [9.932, 1.533, 7.565], [8.77, 3.609, 11.734], [8.465, 0.789, 11.303], [7.824, 5.13, 15.258], [4.771, 2.489, 9.088], [3.433, 7.212, 13.446], [4.676, 4.922, 10.405], [3.667, 1.329, 8.712], [3.041, 6.742, 9.936], [2.744, 3.464, 5.638], [8.448, 7.494, 6.864], [9.809, 4.816, 11.956], [2.18, 7.802, 12.617], [3.612, 7.319, 6.594], [1.599, 1.202, 12.27], [7.721, 10.218, 6.125], [0.664, 5.128, 5.945], [2.115, 6.365, 8.642], [6.062, 6.389, 8.332], [9.3, 2.114, 11.736], [2.249, 4.91, 6.186], [8.604, 1.15, 8.419], [9.87, 1.815, 5.962], [3.1, 2.954, 11.094], [0.338, 8.476, 10.66], [8.846, 6.84, 10.512], [9.361, 3.34, 5.624], [0.924, 1.578, 5.497], [7.606, 2.42, 8.234], [9.434, 7.773, 8.142], [8.337, 8.736, 5.823], [10.06, 7.436, 9.603], [4.711, 6.505, 7.472], [5.604, 4.813, 13.801], [7.852, 10.403, 7.738], [6.842, 0.827, 11.109], [9.651, 4.77, 6.368], [9.295, 4.494, 7.94], [0.635, 6.288, 9.25], [6.132, 10.405, 5.78], [3.072, 6.178, 5.538], [10.451, 1.517, 14.556], [4.128, 8.732, 6.008], [7.008, 7.414, 7.558], [8.808, 6.131, 6.033], [6.715, 4.896, 8.322], [2.352, 7.602, 7.604], [0.424, 9.522, 13.27], [8.712, 0.802, 5.382], [4.507, 7.002, 12.206], [2.51, 1.845, 7.693], [9.061, 0.523, 9.84], [8.617, 10.321, 12.587], [4.28, 0.784, 12.151], [8.587, 1.502, 23.545], [3.319, 6.735, 19.34], [8.385, 10.163, 19.402], [4.623, 8.512, 19.918], [3.097, 5.773, 14.146], [8.557, 3.253, 21.59], [2.541, 0.22, 14.795], [7.695, 6.218, 12.828], [0.903, 8.488, 23.618], [6.956, 9.215, 14.521], [6.743, 6.333, 18.958], [7.229, 1.352, 19.567], [4.712, 4.99, 22.074], [8.591, 8.494, 23.554], [8.554, 10.241, 21.598], [1.351, 3.233, 19.192], [5.832, 3.244, 21.778], [3.342, 1.495, 23.556], [8.56, 6.752, 21.589], [1.577, 0.066, 18.9], [0.587, 6.747, 21.789], [0.436, 4.805, 18.11], [9.691, 1.423, 19.98], [9.517, 4.825, 19.828], [3.343, 8.485, 23.545], [7.301, 6.743, 23.171], [9.523, 2.738, 17.582], [9.967, 4.998, 22.076], [2.449, 5.233, 18.359], [7.343, 8.54, 19.966], [7.296, 3.248, 23.171], [3.308, 6.724, 21.596], [8.777, 6.893, 19.425], [3.291, 3.436, 19.363], [9.967, 8.493, 22.087], [3.302, 10.247, 21.6], [3.303, 3.235, 21.591], [3.341, 4.981, 23.551], [9.968, 1.496, 22.083], [0.901, 1.496, 23.613], [0.898, 4.996, 23.608], [7.299, 10.245, 23.179], [8.007, 8.934, 16.193], [9.328, 7.608, 15.415], [0.58, 3.246, 21.792], [2.052, 10.242, 23.188], [6.152, 8.491, 23.602], [0.581, 10.243, 21.805], [8.414, 2.98, 19.42], [6.062, 8.22, 18.441], [6.146, 4.994, 23.6], [9.863, 0.07, 17.525], [8.588, 5.002, 23.541], [3.07, 1.594, 16.165], [6.681, 5.313, 17.216], [6.828, 3.567, 18.25], [1.241, 1.852, 16.749], [2.051, 6.738, 23.181], [0.566, 8.779, 18.25], [2.154, 8.32, 19.52], [4.711, 1.495, 22.08], [9.913, 8.698, 20.058], [6.149, 1.501, 23.604], [4.298, 1.449, 19.897], [6.879, 9.948, 17.785], [4.719, 8.489, 22.078], [3.323, 10.129, 19.506], [5.827, 10.245, 21.794], [0.32, 5.045, 16.076], [2.051, 3.242, 23.179], [5.833, 6.74, 21.78], [0.286, 6.725, 18.635], [9.944, 1.422, 16.276], [3.845, 10.201, 17.18], [6.706, 7.448, 16.644], [9.38, 5.971, 15.873], [7.625, 0.202, 13.992], [4.142, 7.572, 17.607], [4.401, 5.025, 19.966], [3.36, 8.638, 16.33], [8.355, 0.608, 15.588], [4.213, 4.63, 14.863], [1.663, 8.461, 16.61], [3.898, 8.186, 14.708], [4.924, 5.027, 16.398], [6.366, 1.357, 13.65], [1.153, 0.489, 13.789], [7.803, 3.655, 13.036], [0.539, 1.597, 18.622], [5.747, 1.837, 18.439], [3.546, 3.032, 14.89], [4.034, 2.554, 17.692], [8.766, 5.624, 17.537], [8.941, 8.362, 17.965]]}, "structure_after_r2SCAN": {"cell_angstrom": [10.5, 10.5, 29.0], "elements": "Si Si Si O Si O Si O O O O Si Si Si Si O O Si O Si Si O O Si O Si O O Si O O Si O Si O Si Si O Si Si Si O O O O O O O O Si O O O O Si O O O O O O O O O O O O O O O O O O Hf Hf O O O O O O O O O Hf O O O O O O O O Hf O O O Hf O Hf O O Hf O Hf Hf Hf O O O Hf O O Hf Hf O O Hf O O Hf Hf O O O Hf Hf O O Hf Hf O Hf O O O O Hf Hf O O Hf O O Ge O O Ge Ge O O Ge O Ge O O O O Ge O Mg Mg O O O O", "tags": "1011110001110111010111011010011010000100011100000101010010010000010101112111121121112221222121112212112211222222221122221121211112112121121212211111111111111111111111", "positions_angstrom": [[4.464, 6.452, 10.648], [4.583, 10.281, 6.307], [7.103, 4.766, 13.658], [10.014, 7.114, 12.78], [0.617, 8.156, 12.254], [8.104, 3.842, 10.296], [7.96, 3.932, 8.693], [3.571, 0.845, 5.549], [2.392, 4.998, 7.811], [5.59, 2.877, 11.642], [5.726, 7.028, 9.804], [9.027, 6.165, 11.982], [2.43, 1.911, 6.066], [5.727, 1.365, 12.161], [4.548, 3.33, 10.5], [2.899, 0.652, 9.961], [4.439, 0.126, 7.91], [2.901, 1.348, 11.419], [9.932, 1.533, 7.565], [8.775, 3.484, 11.722], [8.443, 0.697, 11.289], [7.772, 4.83, 15.189], [4.771, 2.489, 9.088], [3.36, 7.016, 13.417], [4.706, 4.881, 10.405], [3.667, 1.329, 8.712], [3.041, 6.702, 9.934], [2.744, 3.464, 5.638], [8.448, 7.494, 6.864], [9.782, 4.71, 11.998], [2.075, 7.579, 12.625], [3.612, 7.319, 6.594], [1.559, 1.18, 12.244], [7.721, 10.218, 6.125], [0.664, 5.128, 5.945], [2.115, 6.365, 8.642], [6.062, 6.389, 8.332], [9.318, 1.993, 11.742], [2.249, 4.91, 6.186], [8.604, 1.15, 8.419], [9.87, 1.815, 5.962], [3.089, 2.935, 11.101], [0.288, 8.388, 10.646], [8.82, 6.694, 10.463], [9.361, 3.34, 5.624], [0.924, 1.578, 5.497], [7.606, 2.42, 8.234], [9.434, 7.773, 8.142], [8.337, 8.736, 5.823], [10.028, 7.357, 9.587], [4.711, 6.505, 7.472], [5.533, 4.618, 13.768], [7.852, 10.403, 7.738], [6.822, 0.784, 11.105], [9.651, 4.77, 6.368], [9.295, 4.494, 7.94], [0.631, 6.243, 9.228], [6.132, 10.405, 5.78], [3.072, 6.178, 5.538], [10.386, 1.333, 14.53], [4.128, 8.732, 6.008], [7.008, 7.414, 7.558], [8.808, 6.131, 6.033], [6.715, 4.896, 8.322], [2.352, 7.602, 7.604], [0.394, 9.426, 13.191], [8.712, 0.802, 5.382], [4.462, 6.904, 12.206], [2.51, 1.845, 7.693], [9.044, 0.481, 9.823], [8.563, 10.166, 12.526], [4.236, 0.736, 12.147], [8.522, 1.075, 23.473], [3.281, 6.318, 19.273], [8.323, 9.76, 19.341], [4.569, 8.102, 19.845], [3.039, 5.563, 14.098], [8.491, 2.826, 21.518], [2.516, 0.017, 14.672], [7.611, 6.03, 12.776], [0.837, 8.061, 23.546], [6.924, 8.933, 14.425], [6.68, 5.945, 18.856], [7.162, 0.949, 19.507], [4.646, 4.563, 22.003], [8.525, 8.068, 23.482], [8.489, 9.814, 21.526], [1.307, 2.821, 19.132], [5.766, 2.817, 21.706], [3.276, 1.068, 23.485], [8.494, 6.325, 21.517], [1.492, -0.358, 18.904], [0.521, 6.32, 21.717], [0.381, 4.394, 18.05], [9.624, 1.014, 19.907], [9.463, 4.412, 19.756], [3.277, 8.058, 23.473], [7.235, 6.316, 23.099], [9.476, 2.377, 17.532], [9.902, 4.572, 22.004], [2.382, 4.839, 18.312], [7.276, 8.134, 19.888], [7.23, 2.821, 23.099], [3.242, 6.297, 21.525], [8.71, 6.49, 19.343], [3.241, 3.022, 19.31], [9.902, 8.066, 22.016], [3.236, 9.82, 21.528], [3.237, 2.808, 21.519], [3.275, 4.554, 23.479], [9.902, 1.069, 22.011], [0.835, 1.069, 23.541], [0.832, 4.569, 23.537], [7.233, 9.818, 23.107], [7.952, 8.568, 16.106], [9.303, 7.247, 15.377], [0.514, 2.819, 21.72], [1.986, 9.815, 23.116], [6.086, 8.064, 23.53], [0.515, 9.816, 21.733], [8.35, 2.572, 19.36], [6.005, 7.837, 18.352], [6.081, 4.568, 23.528], [9.822, -0.307, 17.449], [8.522, 4.576, 23.47], [3.027, 1.308, 16.091], [6.642, 4.907, 17.136], [6.792, 3.157, 18.149], [1.209, 1.473, 16.717], [1.985, 6.311, 23.11], [0.501, 8.377, 18.183], [2.101, 7.885, 19.426], [4.645, 1.068, 22.009], [9.85, 8.285, 19.986], [6.083, 1.074, 23.532], [4.226, 1.032, 19.819], [6.819, 9.566, 17.703], [4.653, 8.062, 22.006], [3.257, 9.713, 19.434], [5.761, 9.818, 21.722], [0.275, 4.659, 16.014], [1.986, 2.815, 23.108], [5.767, 6.313, 21.708], [0.21, 6.325, 18.54], [9.892, 1.087, 16.232], [3.777, 9.863, 17.144], [6.669, 7.084, 16.556], [9.344, 5.604, 15.821], [7.562, -0.051, 13.942], [4.077, 7.199, 17.527], [4.36, 4.604, 19.895], [3.305, 8.31, 16.302], [8.315, 0.296, 15.54], [4.131, 4.395, 14.809], [1.606, 8.137, 16.539], [3.853, 7.968, 14.674], [4.857, 4.711, 16.356], [6.325, 1.155, 13.659], [1.119, 0.384, 13.716], [7.752, 3.467, 12.977], [0.496, 1.185, 18.572], [5.7, 1.406, 18.344], [3.446, 2.806, 14.842], [4.014, 2.201, 17.631], [8.716, 5.23, 17.469], [8.871, 7.986, 17.896]]}, "run_times": ["melt and quench of 2 cells with the learned potential PET-MAD, 64 runs (166 atoms): 1,960 to 6,501 s each on 4 vCPUs (AMD EPYC, Intel Xeon).", "r²SCAN relaxation, 128 runs (166 atoms): 92 to 930 s each on 16 vCPUs (AMD EPYC, Intel Xeon).", "HSE06 single point, 4 runs (166 atoms): 463 to 975 s each on 16 vCPUs (AMD EPYC, Intel Xeon)."]}